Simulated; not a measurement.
{"film": "amorphous In–Ga–Zn oxide (In:Ga:Zn = 1:3:6)", "defect": "one H in an oxygen vacancy", "method": "Plane-wave PAW DFT in VASP 6.6.1, with the potentials In_d, Ga_d_GW, Zn, O and H, at 450 eV, in a periodic amorphous cell of about 72 metal atoms, made self-consistent at the one k-point (¼, ¼, ¼). Each run begins with a rough one in PBEsol, which in a charged cell gives a BRMIX warning, as it starts from neutral atoms. Every run is a single point at a structure that r²SCAN relaxed in our DFT code, in a cell that a learned potential had quenched. A defect's structure is a minimum from a search about one site. It needn't be the lowest there, nor its charge the stable one. The cell has one defect for about 100 O, and a uniform background cancels any charge. Its O are matched to the perfect film's by the least movement, which also names any vacant site, and a distance from the defect is from the nearest of that site and its H. r²SCAN and LAK are meta-GGAs, and HSE06 is a screened hybrid. A hyperfine coupling, as ESR or ENDOR sees it, is between the cell's one unpaired electron and a nucleus, with the atoms at rest, scalar relativity and no spin–orbit coupling. It has an isotropic (Fermi contact) part and a dipolar one, and its principal values include both. The core's polarisation is included for O, and left out for the metals. The nuclear g-factors are 5.586 for ¹H, −0.758 for ¹⁷O, 1.231 for ¹¹⁵In, 1.344 for ⁶⁹Ga and 0.350 for ⁶⁷Zn, from PySCF's table. An atom's spin is that within its own sphere, so the atoms' spins add up to less than one, and H's small sphere holds only about 37% of a neutral H atom's. The spread is the share of the atoms over which the spin lies, by the participation ratio of their spins' sizes. The pattern's standard deviation is that in field of all the ESR lines together, resolved splittings included, from the couplings of all the cell's In, Ga and H, taken as those isotopes, over all directions, at a g of 2 and in a much greater field. It isn't one line's width, and where one nucleus gives most of it, ESR may see separate lines. In, Ga and Zn count as bonded to O within 2.65, 2.35 and 2.5 Å, and to H within 2.45, 2.2 and 2.25, and H to O within 1.3.", "film's_making": "The film is modelled by 8 cubic, periodic and stoichiometric cells of 154 atoms, with no surface and no hydrogen of their own. A learned potential cooled each from a melt, at 10 K/ps from 1,900 to 700 K, at no pressure. r²SCAN relaxed the cells to zero pressure, though a cube keeps a shear stress of about 1 GPa, and aged them: it put a vacancy (neutral, and +2) or a proton at each O, or a hydride beside each metal atom, relaxed, undid that and relaxed again, and kept any form that was over 0.04 eV lower with no O–O or metal–metal bond. A wider search can still find lower ones. A sputtered or ALD film isn't made so, and its structure may differ.", "known_errors": "Such a form is almost never the stable one, and many sites have none. Of about 2,100, 99% lay over the mean of the two neighbouring charges in HSE06, and a neutral H atom by 1.7 to 3.2 eV. In eight small radicals in r²SCAN, each element's largest principal values were on average within 3% of those of PySCF with all electrons. In another, whose spin lies in a p orbital of O, r²SCAN's isotropic part there was 50% too large, and HSE06's 4%. At a Zn with spin in its d shell, the core's term that is left out can exceed the isotropic coupling. In six defects' cells in r²SCAN, four k-points moved the largest isotropic coupling by at most 3%, though in three the gap closed, so a larger cell, which wasn't tried, might not hold the electron so. LAK's and HSE06's values are at r²SCAN's structure, and would differ at their own. No second code has repeated a film.", "lab_check": "Against the largest principal values at ten nuclei, of interstitial Zn in ZnSe, H in CaF₂, muonium in MgO and the radicals ZnH, GaO and InO, HSE06's median miss was 5%, with eight within 30%, which passes our bars of 15% and three quarters. r²SCAN's was 5%, and LAK's 6%. But the only Ga and In among them, in GaO and InO, were 46 and 68% too small in HSE06, 30 and 44% in r²SCAN, and 10 and 12% in LAK. We found no measured coupling of a vacancy, or in a film.", "series": "Hyperfine couplings: single H atoms in oxygen vacancies in amorphous In–Ga–Zn oxide (In:Ga:Zn = 1:3:6)", "cell": {"name": "cell 7, site 102, from a later search", "atoms_with_no_defect": "In7 Ga21 Zn42 O84", "side_Å": 12.59, "film's_density_g/cm³": 5.44}, "charge": "0", "hydrogen_is": "H on metal", "metals_about_the_vacant_site_in_the_perfect_film": "GaZn3", "atoms_within_4_Å_of_the_defect_or_described_below,_by_their_numbers_in_this_cell,_xyz_in_Å": "the vacant site: 1.45 -0.59 0.77; H 153: 0.00 0.00 0.00; Zn 49: 0.46 0.33 1.53; Zn 28: 0.94 -0.22 -1.38; Ga 24: 1.37 -2.20 1.64; O 82: 3.01 1.12 -0.04; O 137: -0.01 -1.97 -1.69; O 72: 2.52 -2.96 0.41; O 136: 0.10 1.44 -2.23; Zn 51: 3.81 0.45 1.51; Ga 9: -1.15 -2.63 -0.39; O 78: 0.96 2.13 1.82; O 124: -0.25 -3.03 1.17; O 107: -0.81 0.26 2.96; O 76: -2.64 -1.59 -0.12; O 127: 2.21 -2.23 3.29; Zn 34: -0.05 2.93 -1.10; Ga 21: -3.39 0.03 -0.40; O 90: -3.07 1.04 1.12; Zn 68: 4.30 -2.34 -0.08; O 132: 4.82 -1.24 1.42; Zn 40: 2.48 2.81 0.65; O 120: 2.49 0.02 -2.62; Zn 65: -1.60 1.07 -3.07; Zn 57: 4.07 0.73 -1.59; Ga 10: -2.60 0.34 2.74; O 81: -3.14 1.02 -1.89; O 88: 4.02 0.46 3.46; In 0: 3.05 -4.95 0.53", "electrons": "one more than O²⁻, OH⁻, H⁻ and H₂ need", "spin's_spread": {"r²SCAN": 0.047, "LAK": 0.047, "HSE06": 0.041}, "atom_with_the_most_spin_in_its_sphere": {"r²SCAN": "Ga 24", "LAK": "Ga 24", "HSE06": "Ga 24"}, "nuclei,_which_are_any_H_and_the_atoms_with_the_most_spin_or_contact_density": [{"nucleus": "¹H of atom 153", "neighbours_(and_how_many_O_each_metal_has)": "Zn at 1.63 Å (2 O), Zn at 1.69 Å (3 O); nearest O at 2.59 and 2.66 Å", "spin_in_s,_p_and_d": {"r²SCAN": "0.040 0.000 0.000", "LAK": "0.038 0.000 0.000", "HSE06": "0.038 0.000 0.000"}, "isotropic_coupling_MHz": {"r²SCAN": 161, "LAK": 151, "HSE06": 148}, "principal_values_MHz": {"r²SCAN": [158, 160, 165], "LAK": [147, 149, 155], "HSE06": [145, 146, 153]}}, {"nucleus": "⁶⁹Ga of atom 24", "neighbours": "O at 1.85, 1.85 and 1.88 Å; nearest metal Zn at 2.69 Å", "from_the_defect_Å": 1.83, "in_the_perfect_film": "O at 1.82, 1.84, 1.85 and 1.92 Å; nearest metal Zn at 3.06 Å", "moved_from_there_Å": 0.27, "spin_in_s,_p_and_d": {"r²SCAN": "0.076 0.094 0.013", "LAK": "0.079 0.096 0.012", "HSE06": "0.081 0.100 0.015"}, "isotropic_coupling_MHz": {"r²SCAN": 1458, "LAK": 1511, "HSE06": 1530}, "principal_values_MHz": {"r²SCAN": [1392, 1397, 1585], "LAK": [1440, 1443, 1649], "HSE06": [1460, 1464, 1665]}}, {"nucleus": "⁶⁷Zn of atom 49", "neighbours": "O at 1.90 and 1.91 Å; H at 1.63 Å; nearest metal Ga at 2.69 Å", "from_the_defect_Å": 1.55, "in_the_perfect_film": "O at 1.84, 1.87 and 1.90 Å; nearest metal Zn at 3.03 Å", "moved_from_there_Å": 0.35, "spin_in_s,_p_and_d": {"r²SCAN": "0.022 0.056 0.019", "LAK": "0.023 0.058 0.017", "HSE06": "0.025 0.059 0.016"}, "isotropic_coupling_MHz": {"r²SCAN": 98, "LAK": 96, "HSE06": 104}, "principal_values_MHz": {"r²SCAN": [85, 89, 121], "LAK": [82, 86, 119], "HSE06": [90, 94, 127]}}, {"nucleus": "¹⁷O of atom 127", "neighbours_(and_how_many_O_each_metal_has)": "Ga at 1.85 Å (3 O), Zn at 1.96 Å (4 O), In at 2.14 Å (5 O)", "from_the_defect_Å": 3.1, "in_the_perfect_film": "Ga at 1.84 Å (4 O), Zn at 1.96 Å (4 O), In at 2.16 Å (5 O)", "moved_from_there_Å": 0.16, "spin_in_s,_p_and_d": {"r²SCAN": "0.008 0.071 0.000", "LAK": "0.008 0.075 0.000", "HSE06": "0.009 0.068 0.000"}, "isotropic_coupling_MHz": {"r²SCAN": -74, "LAK": -76, "HSE06": -73}, "principal_values_MHz": {"r²SCAN": [-60, -60, -102], "LAK": [-62, -63, -104], "HSE06": [-58, -59, -101]}}, {"nucleus": "¹⁷O of atom 124", "neighbours_(and_how_many_O_each_metal_has)": "Ga at 1.84 Å (4 O), Ga at 1.88 Å (3 O), Zn at 1.97 Å (4 O)", "from_the_defect_Å": 3.0, "in_the_perfect_film": "Ga at 1.84 Å (4 O), Ga at 1.85 Å (4 O), Zn at 1.97 Å (4 O)", "moved_from_there_Å": 0.07, "spin_in_s,_p_and_d": {"r²SCAN": "0.004 0.037 0.000", "LAK": "0.005 0.040 0.000", "HSE06": "0.005 0.037 0.000"}, "isotropic_coupling_MHz": {"r²SCAN": -40.1, "LAK": -42.3, "HSE06": -40.3}, "principal_values_MHz": {"r²SCAN": [-32.2, -32.4, -55.6], "LAK": [-34.6, -34.8, -57.7], "HSE06": [-32.3, -32.6, -56.0]}}, {"nucleus": "⁶⁷Zn of atom 28", "neighbours": "O at 2.00, 2.01 and 2.04 Å; H at 1.69 Å; nearest metal Zn at 2.85 Å", "from_the_defect_Å": 1.69, "in_the_perfect_film": "O at 1.99, 2.00, 2.03 and 2.05 Å; nearest metal Zn at 2.92 Å", "moved_from_there_Å": 0.31, "spin_in_s,_p_and_d": {"r²SCAN": "0.004 0.005 0.008", "LAK": "0.004 0.004 0.008", "HSE06": "0.003 0.005 0.007"}, "isotropic_coupling_MHz": {"r²SCAN": 16.9, "LAK": 16.2, "HSE06": 15.4}, "principal_values_MHz": {"r²SCAN": [14.2, 15.7, 20.8], "LAK": [13.7, 15.0, 19.9], "HSE06": [13.1, 14.2, 18.9]}}, {"nucleus": "¹¹⁵In of atom 0", "neighbours": "O at 2.03, 2.06, 2.10 and 2.13 Å; nearest metal Zn at 2.96 Å", "from_the_defect_Å": 4.64, "in_the_perfect_film": "O at 2.01, 2.03, 2.07 and 2.11 Å; nearest metal Zn at 2.96 Å", "moved_from_there_Å": 0.22, "spin_in_s,_p_and_d": {"r²SCAN": "0.007 0.003 0.000", "LAK": "0.006 0.003 0.000", "HSE06": "0.006 0.003 0.000"}, "isotropic_coupling_MHz": {"r²SCAN": 213, "LAK": 178, "HSE06": 178}, "principal_values_MHz": {"r²SCAN": [210, 210, 220], "LAK": [174, 175, 185], "HSE06": [174, 175, 185]}}], "ESR_pattern's_standard_deviation_mT": {"whole": {"r²SCAN": 62.5, "LAK": 63.3, "HSE06": 64.0}, "without_the_nucleus_that_adds_most": {"r²SCAN": 22.3, "LAK": 18.6, "HSE06": 18.6}}, "run_times": ["r²SCAN single point with spin, and hyperfine couplings, in VASP (154 atoms): 2,039 s on 16 vCPUs (AMD EPYC).", "LAK single point with spin, and hyperfine couplings, in VASP (154 atoms): 1,747 s on 16 vCPUs (AMD EPYC).", "HSE06 single point with spin, and hyperfine couplings, in VASP (154 atoms): 2,860 s on 32 vCPUs (Intel Xeon)."]}